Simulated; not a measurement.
{"material": "amorphous SiO₂/largely crystalline HfO₂ with an oxide layer of 50% Pa and 50% Ta, at 3.6×10¹⁴ cations/cm²", "family": "thinner and thicker dipole layers between amorphous silica and largely crystalline hafnia", "design": {"dopant": "Ta", "codopant": "Pa", "share": 50, "cations": 4}, "added_cations_1e14_per_cm2": {"Pa": 1.81, "Ta": 1.81}, "method": "Learned potentials made this structure. NEP89 quenched the two films, and PET-MAD relaxed them, and then, with every mass set to 25 u, melted the middle of the stack at 5000 K, held it at 3200 K for 4.5 ps, cooled it to 1400 K in 9 ps and then to 100 K, and relaxed it. r²SCAN at 500 eV (PAW, Γ point, dipole correction) then relaxed it for up to 12 steps, towards 0.12 eV/Å. Atoms tagged 0 stayed where the potentials put them, and those tagged 2 moved as one body. The undoped stacks' and crystalline oxides' values were calculated beforehand in the DFT code, with the same PAW files. A threshold shift is the vacuum step of a blank, which is the same stack with a layer of HfO₂, less this stack's. The blank's layer has as many cations as this one. What HSE06 adds to the blank is taken from a blank with eight. No cell was tested for whether bonds still join the silica to the hafnia.", "check_against_measurements": "At this dose the method failed its check. With La, Al and Y, mean shifts from the blank were 0.165 V off, where predicting no shift gives 0.166, though the three came out in the measured order. From the stack with no layer, which wasn't the check's zero, they were 0.05 V off. The measured values were interpolated or scaled from other doses, and the other elements and quantities are unchecked at this one. No measured shift was compared for Pa. Measured with Ta alone, in other stacks: about +0.1 V from a cap of unknown dose (Sato et al., VLSI Symposium 2008).", "limits": "There is no silicon channel, gate metal or fixed charge, and the layer was put at the interface by hand. The potentials have no explicit long-range electrostatics. PET-MAD's energies favour large dipoles more than r²SCAN's do, so it probably exaggerates differences between layers. The slab's free faces can set its gap. The melt's height is fixed by an assumed volume for each oxide, which the added thickness mostly repeats.", "note": "This is one small glass. Its step scatters from glass to glass by 0.6 to 1.2 V, depending on the layer, so only the mean of many is a prediction. A state's shares are as the DFT code divides it among the atoms, and another division would give other shares.", "zero_of_the_shifts": "The blank only adds HfO₂ to HfO₂, which should shift nothing, yet its vacuum step lies 0.21 ± 0.05 V from that of the stack with no layer, for an unknown cause. So the zero of these shifts is unsure by about that much, and those from the blank were mostly more negative than the measured ones.", "threshold_shift_of_all_cells_V": {"mean": -0.216, "standard_error": 0.064, "cells": 125, "mean_from_the_stack_with_no_layer": -0.003}, "r2SCAN": {"vacuum_step_hafnia_less_silica_eV": -0.887, "slab_gap_eV": 2.88, "highest_filled_state_shares": {"Si": 0.0, "O": 0.95, "Hf": 0.04, "Ta": 0.0, "Pa": 0.0}, "lowest_empty_state_shares": {"Si": 0.0, "O": 0.11, "Hf": 0.01, "Ta": 0.0, "Pa": 0.88}, "threshold_shift_V": -0.434, "largest_force_left_eV_per_angstrom": 0.114, "dopants": {"Pa": {"effective_coordination_number": 4.29, "oxygen_bond_angstrom": 2.093, "share_of_its_oxygens_on_Si": 0.45, "share_of_its_oxygens_on_Hf": 0.73}, "Ta": {"effective_coordination_number": 4.76, "oxygen_bond_angstrom": 1.942, "share_of_its_oxygens_on_Si": 0.09, "share_of_its_oxygens_on_Hf": 0.91}}, "Si_O_Si_bridges": 41, "oxygens_on_one_Si": 14, "O_O_bonds": 0}, "structure_from_the_learned_potentials": {"cell_angstrom": [10.5, 10.5, 28.0], "elements": "Si Si O O O O Si Si O Si Si Si O O Si O O O O O Si Si Si O Si Si O O Si Si O Si O O O O O Si Si O O O O O O O O O O O Si O Si O O O Si O O O Si O O O O O O O O Si Si O O O O O Hf Hf Hf O O O Hf O O O O O Hf O Hf O Hf O O O O Hf O O Hf O Hf Hf Hf O O Hf Hf O Hf O O O O O Hf O O O O O Hf Hf Hf O Hf O Hf O O O O O O Hf O O O O O Hf O Hf O O O O O Ta O O Ta O O Pa Pa O", "tags": "11101110100010000010101010011111000100001110011001001010010111100110010111211111121212222121212112221222111211222212111221212112221111222222112111111111111111", "positions_angstrom": [[1.342, 0.525, 11.916], [8.099, 1.057, 9.209], [2.133, 5.829, 9.628], [2.651, 1.291, 7.21], [9.337, 3.497, 14.546], [6.122, 7.196, 12.297], [10.448, 4.627, 14.176], [8.625, 1.405, 6.101], [8.635, 8.603, 17.374], [2.862, 2.906, 7.141], [1.826, 6.92, 8.494], [10.411, 3.842, 6.051], [7.168, 5.557, 13.962], [6.499, 3.457, 7.374], [7.624, 4.631, 7.418], [4.256, 3.054, 6.219], [7.015, 5.874, 6.594], [8.949, 10.359, 5.678], [3.242, 3.076, 13.923], [7.37, 8.236, 5.553], [9.071, 10.362, 11.898], [3.783, 0.12, 7.248], [2.428, 4.264, 9.88], [3.461, 9.398, 6.217], [6.88, 8.496, 11.643], [7.291, 8.768, 8.759], [8.755, 1.414, 7.744], [8.336, 8.917, 12.207], [0.195, 3.422, 11.476], [7.794, 3.942, 10.282], [8.222, 0.968, 12.709], [6.295, 5.582, 12.604], [2.096, 7.242, 5.348], [6.136, 8.044, 7.869], [7.091, 1.838, 5.615], [8.957, 5.92, 19.071], [9.135, 4.276, 6.964], [0.604, 6.722, 5.835], [6.324, 7.329, 6.405], [3.176, 3.6, 8.599], [0.685, 1.996, 12.039], [3.995, 8.09, 17.315], [7.379, 2.403, 9.835], [7.843, 4.937, 8.982], [9.776, 2.42, 5.469], [7.227, 8.003, 10.149], [1.603, 8.376, 9.193], [1.421, 3.504, 6.634], [3.222, 7.095, 7.67], [9.154, 3.669, 11.096], [3.409, 7.758, 6.192], [8.639, 8.682, 7.8], [3.968, 6.998, 16.102], [4.869, 7.239, 5.683], [3.487, 8.757, 11.053], [10.0, 7.893, 5.57], [8.78, 8.806, 6.151], [1.843, 0.214, 10.401], [7.026, 10.352, 9.007], [4.546, 7.729, 14.782], [4.032, 3.56, 12.584], [1.123, 4.362, 15.302], [0.963, 3.616, 10.069], [5.224, 0.85, 7.023], [3.758, 9.966, 8.709], [10.341, 6.84, 16.761], [3.196, 4.063, 11.285], [0.204, 5.249, 5.214], [0.657, 6.54, 7.452], [2.683, 9.44, 9.82], [5.748, 2.313, 6.502], [9.101, 0.404, 10.329], [9.967, 3.74, 17.562], [1.877, 1.215, 18.57], [7.979, 2.378, 22.78], [7.598, 3.526, 16.775], [8.117, 4.2, 18.69], [2.569, 2.758, 15.789], [9.822, 7.594, 18.652], [6.396, 2.602, 14.466], [5.002, 2.392, 12.024], [2.729, 5.882, 22.774], [5.52, 1.363, 15.975], [10.421, 2.381, 22.723], [7.591, 0.907, 16.31], [7.981, 5.876, 22.775], [2.723, 9.382, 22.778], [10.375, 7.633, 20.766], [9.126, 7.63, 22.353], [4.831, 5.669, 16.422], [6.539, 9.378, 21.253], [4.205, 2.604, 19.145], [9.127, 0.627, 22.355], [7.12, 9.484, 19.216], [7.652, 4.124, 20.964], [3.506, 9.343, 19.481], [7.394, 2.229, 19.134], [3.873, 0.629, 22.353], [5.125, 0.628, 20.768], [7.654, 0.625, 20.967], [9.227, 2.359, 16.173], [5.126, 7.627, 20.766], [3.873, 7.631, 22.35], [3.875, 4.13, 22.355], [6.27, 1.231, 12.954], [1.542, 9.351, 16.009], [0.738, 1.727, 15.958], [1.29, 5.883, 21.247], [0.98, 7.788, 15.02], [6.362, 5.056, 18.798], [6.539, 5.877, 21.252], [7.653, 7.629, 20.965], [5.125, 4.128, 20.77], [10.376, 0.629, 20.767], [7.473, 6.04, 16.466], [10.422, 5.882, 22.72], [0.925, 5.122, 17.28], [4.869, 3.248, 16.445], [9.505, 0.806, 17.834], [2.403, 7.633, 20.959], [2.404, 0.632, 20.962], [1.044, 8.91, 18.749], [6.538, 2.375, 21.253], [6.337, 4.491, 15.544], [1.287, 9.382, 21.248], [9.649, 8.745, 14.775], [0.86, 0.146, 17.357], [10.417, 9.382, 22.722], [1.29, 2.381, 21.25], [2.728, 2.382, 22.779], [2.556, 3.995, 17.419], [2.355, 6.607, 16.138], [3.499, 1.084, 16.528], [5.664, 0.543, 17.823], [5.164, 9.378, 22.721], [9.126, 4.126, 22.35], [5.17, 2.378, 22.727], [5.172, 5.882, 22.726], [7.974, 9.378, 22.786], [2.404, 4.131, 20.964], [1.193, 6.322, 18.95], [4.492, 4.395, 18.426], [10.376, 4.127, 20.765], [3.829, 0.767, 18.795], [6.826, 4.718, 11.34], [5.915, 9.768, 11.978], [2.572, 0.247, 12.928], [2.138, 7.893, 13.442], [3.67, 6.084, 19.104], [2.857, 7.754, 18.802], [0.525, 4.466, 12.668], [4.893, 4.889, 13.085], [7.598, 0.486, 18.309], [10.015, 6.186, 14.352], [0.096, 10.067, 12.32], [8.364, 7.481, 15.535], [3.846, 9.016, 13.142], [5.228, 0.2, 14.336]]}, "structure_after_r2SCAN": {"cell_angstrom": [10.5, 10.5, 28.0], "elements": "Si Si O O O O Si Si O Si Si Si O O Si O O O O O Si Si Si O Si Si O O Si Si O Si O O O O O Si Si O O O O O O O O O O O Si O Si O O O Si O O O Si O O O O O O O O Si Si O O O O O Hf Hf Hf O O O Hf O O O O O Hf O Hf O Hf O O O O Hf O O Hf O Hf Hf Hf O O Hf Hf O Hf O O O O O Hf O O O O O Hf Hf Hf O Hf O Hf O O O O O O Hf O O O O O Hf O Hf O O O O O Ta O O Ta O O Pa Pa O", "tags": "11101110100010000010101010011111000100001110011001001010010111100110010111211111121212222121212112221222111211222212111221212112221111222222112111111111111111", "positions_angstrom": [[1.385, 0.512, 11.9], [8.114, 1.044, 9.208], [2.119, 5.822, 9.621], [2.651, 1.291, 7.21], [9.426, 3.485, 14.47], [6.148, 7.197, 12.257], [10.545, 4.61, 14.113], [8.625, 1.405, 6.101], [8.798, 8.559, 17.318], [2.862, 2.906, 7.141], [1.826, 6.92, 8.494], [10.411, 3.842, 6.051], [7.215, 5.551, 13.896], [6.499, 3.457, 7.374], [7.624, 4.631, 7.418], [4.256, 3.054, 6.219], [7.015, 5.874, 6.594], [8.949, 10.359, 5.678], [3.332, 3.036, 13.868], [7.37, 8.236, 5.553], [9.125, 10.328, 11.879], [3.783, 0.12, 7.248], [2.423, 4.257, 9.87], [3.461, 9.398, 6.217], [6.936, 8.479, 11.619], [7.291, 8.768, 8.759], [8.755, 1.414, 7.744], [8.389, 8.881, 12.203], [0.219, 3.395, 11.443], [7.816, 3.931, 10.271], [8.295, 0.938, 12.696], [6.316, 5.581, 12.564], [2.096, 7.242, 5.348], [6.136, 8.044, 7.869], [7.091, 1.838, 5.615], [9.158, 5.858, 18.968], [9.135, 4.276, 6.964], [0.604, 6.722, 5.835], [6.324, 7.329, 6.405], [3.176, 3.6, 8.599], [0.698, 1.97, 12.022], [4.138, 8.043, 17.201], [7.403, 2.389, 9.836], [7.843, 4.937, 8.982], [9.776, 2.42, 5.469], [7.296, 7.985, 10.134], [1.605, 8.375, 9.191], [1.421, 3.504, 6.634], [3.222, 7.095, 7.67], [9.176, 3.659, 11.082], [3.409, 7.758, 6.192], [8.639, 8.682, 7.8], [4.112, 6.962, 15.981], [4.869, 7.239, 5.683], [3.526, 8.756, 11.022], [10.0, 7.893, 5.57], [8.78, 8.806, 6.151], [1.863, 0.213, 10.378], [7.026, 10.352, 9.007], [4.649, 7.744, 14.666], [4.085, 3.553, 12.528], [1.224, 4.332, 15.226], [0.974, 3.577, 10.032], [5.224, 0.85, 7.023], [3.758, 9.966, 8.709], [10.504, 6.831, 16.676], [3.205, 4.046, 11.259], [0.204, 5.249, 5.214], [0.657, 6.54, 7.452], [2.691, 9.433, 9.81], [5.748, 2.313, 6.502], [9.126, 0.364, 10.306], [10.091, 3.693, 17.444], [2.016, 1.212, 18.506], [8.174, 2.327, 22.67], [7.726, 3.405, 16.704], [8.277, 4.152, 18.58], [2.67, 2.719, 15.729], [9.992, 7.556, 18.588], [6.516, 2.581, 14.386], [5.078, 2.41, 11.951], [2.924, 5.832, 22.663], [5.632, 1.339, 15.911], [10.615, 2.33, 22.612], [7.708, 0.836, 16.211], [8.176, 5.826, 22.664], [2.917, 9.331, 22.667], [10.569, 7.582, 20.656], [9.32, 7.579, 22.242], [5.021, 5.67, 16.298], [6.733, 9.327, 21.142], [4.347, 2.567, 19.052], [9.321, 0.576, 22.244], [7.245, 9.42, 19.11], [7.846, 4.074, 20.853], [3.679, 9.296, 19.379], [7.522, 2.184, 19.037], [4.067, 0.578, 22.242], [5.319, 0.577, 20.658], [7.848, 0.574, 20.856], [9.34, 2.286, 16.063], [5.32, 7.576, 20.655], [4.067, 7.58, 22.239], [4.07, 4.079, 22.244], [6.34, 1.247, 12.883], [1.686, 9.322, 15.98], [0.864, 1.673, 15.889], [1.484, 5.832, 21.136], [1.119, 7.785, 14.981], [6.528, 5.005, 18.67], [6.734, 5.826, 21.141], [7.847, 7.578, 20.854], [5.319, 4.077, 20.659], [10.571, 0.578, 20.656], [7.74, 5.914, 16.388], [10.616, 5.831, 22.609], [1.038, 5.078, 17.199], [5.027, 3.229, 16.393], [9.627, 0.784, 17.75], [2.597, 7.582, 20.848], [2.599, 0.581, 20.851], [1.204, 8.897, 18.698], [6.733, 2.324, 21.142], [6.508, 4.44, 15.495], [1.481, 9.331, 21.137], [9.775, 8.718, 14.734], [0.989, 0.125, 17.326], [10.611, 9.331, 22.612], [1.484, 2.33, 21.139], [2.922, 2.331, 22.668], [2.691, 3.987, 17.331], [2.51, 6.553, 15.994], [3.629, 1.065, 16.46], [5.792, 0.497, 17.741], [5.358, 9.327, 22.61], [9.321, 4.075, 22.24], [5.364, 2.327, 22.616], [5.366, 5.831, 22.615], [8.169, 9.327, 22.675], [2.598, 4.08, 20.853], [1.375, 6.297, 18.841], [4.647, 4.351, 18.35], [10.57, 4.076, 20.654], [3.978, 0.731, 18.747], [6.85, 4.715, 11.313], [5.978, 9.76, 11.92], [2.641, 0.239, 12.883], [2.26, 7.954, 13.39], [3.84, 6.044, 18.998], [3.024, 7.71, 18.705], [0.601, 4.454, 12.6], [4.909, 4.905, 13.014], [7.726, 0.433, 18.222], [10.128, 6.171, 14.289], [0.149, 10.032, 12.295], [8.509, 7.436, 15.47], [3.948, 9.045, 13.076], [5.295, 0.203, 14.246]]}, "run_times": ["melt and quench of 2 cells with the learned potential PET-MAD, 64 runs (158 atoms): 1,996 to 6,061 s each on 4 vCPUs (AMD EPYC, Intel Xeon).", "r²SCAN relaxation, 128 runs (158 atoms): 222 to 3,724 s each on 16 vCPUs (AMD EPYC, Intel Xeon).", "HSE06 single point, 4 runs (158 atoms): 370 to 707 s each on 16 vCPUs (AMD EPYC, Intel Xeon)."]}